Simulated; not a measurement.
{"material": "amorphous SiO₂/largely crystalline HfO₂ with an oxide layer of 75% Ca and 25% La", "family": "dipole layers between amorphous silica and largely crystalline hafnia", "design": {"dopant": "La", "codopant": "Ca", "share": 75}, "added_cations_1e14_per_cm2": {"Ca": 5.44, "La": 1.81}, "method": "Learned potentials made this structure. NEP89 quenched the two films, and PET-MAD relaxed them, and then, with every mass set to 25 u, melted the middle of the stack at 5000 K, held it at 3200 K for 4.5 ps, cooled it to 1400 K in 9 ps and then to 100 K, and relaxed it. r²SCAN at 500 eV (PAW, Γ point, dipole correction) then relaxed it for up to 12 steps, towards 0.12 eV/Å. Atoms tagged 0 stayed where the potentials put them, and those tagged 2 moved as one body. The undoped stacks' and crystalline oxides' values were calculated beforehand in the DFT code, with the same PAW files. A threshold shift is the vacuum step of a blank, which is the same stack with a layer of HfO₂, less this stack's.", "check_against_measurements": "This method missed its check: for six elements, differences between mean shifts were 0.32 V off, where 0.25 was allowed and predicting no change gives 0.44. That supports a large change's direction, and not its size. The other quantities are unchecked. No measured shift was compared for Ca.", "limits": "There is no silicon channel, gate metal or fixed charge, and the layer was put at the interface by hand. The potentials have no explicit long-range electrostatics. PET-MAD's energies favour large dipoles more than r²SCAN's do, so it probably exaggerates differences between layers. The slab's free faces can set its gap. The melt's height is fixed by an assumed volume for each oxide, which the added thickness mostly repeats.", "note": "This is one small glass. Its step scatters from glass to glass by 0.6 to 1.2 V, depending on the layer, so only the mean of many is a prediction. A state's shares are as the DFT code divides it among the atoms, and another division would give other shares.", "zero_of_the_shifts": "The blank only adds HfO₂ to HfO₂, which should shift nothing, yet its vacuum step lies 0.26 ± 0.05 V from that of the stack with no layer, for an unknown cause. So the zero of these shifts is unsure by about that much, and those from the blank were mostly more negative than the measured ones.", "threshold_shift_of_all_cells_V": {"mean": -0.811, "standard_error": 0.077, "cells": 128, "mean_from_the_stack_with_no_layer": -0.547}, "r2SCAN": {"vacuum_step_hafnia_less_silica_eV": -0.17, "slab_gap_eV": 4.235, "highest_filled_state_shares": {"O": 0.95, "Si": 0.0, "Hf": 0.05, "La": 0.0, "Ca": 0.0}, "lowest_empty_state_shares": {"O": 0.55, "Si": 0.11, "Hf": 0.06, "La": 0.2, "Ca": 0.09}, "threshold_shift_V": -0.746, "largest_force_left_eV_per_angstrom": 0.107, "dopants": {"Ca": {"effective_coordination_number": 5.17, "oxygen_bond_angstrom": 2.341, "share_of_its_oxygens_on_Si": 0.39, "share_of_its_oxygens_on_Hf": 0.75}, "La": {"effective_coordination_number": 4.12, "oxygen_bond_angstrom": 2.372, "share_of_its_oxygens_on_Si": 0.25, "share_of_its_oxygens_on_Hf": 0.75}}, "Si_O_Si_bridges": 41, "oxygens_on_one_Si": 14, "O_O_bonds": 0}, "structure_from_the_learned_potentials": {"cell_angstrom": [10.5, 10.5, 29.0], "elements": "O O O O O O O O O O Si O O Si O Si O Si Si Si O O Si O Si Si O O O O O O O O O Si Si Si Si O O O O Si Si Si Si O O O O O O Si O Si Si Si O Si Si O O O Si O O O O O O O O O Hf O O Hf O O O O Hf Hf O Hf Hf O O O O O O O Hf Hf Hf O O O Hf O O O O Hf O O O O O Hf Hf O O O O Hf O O O Hf Hf O O Hf Hf O O O Hf O Hf O O Hf Hf O Hf O Hf O O O La Ca La O O O Ca O O O O Ca Ca O O Ca Ca", "tags": "11111101011001100110110011000111111010000000110010101101010001010100000021221212222211112112111112211221111222121222221121212211222221111121221111111111111111111", "positions_angstrom": [[2.805, 6.996, 13.091], [5.21, 9.472, 12.884], [9.825, 9.873, 11.011], [1.38, 0.541, 10.109], [9.498, 4.859, 11.425], [9.068, 2.925, 13.426], [4.453, 9.65, 6.892], [9.31, 0.05, 14.832], [8.537, 1.467, 6.444], [8.829, 7.252, 10.717], [3.683, 5.838, 12.42], [7.376, 3.233, 5.131], [0.946, 4.693, 7.133], [1.541, 3.567, 12.815], [5.604, 0.13, 10.665], [6.876, 3.673, 9.054], [5.668, 2.308, 6.656], [6.006, 10.248, 14.103], [1.916, 2.09, 10.383], [7.638, 4.477, 6.172], [7.434, 4.834, 10.043], [6.938, 2.147, 9.657], [7.037, 1.801, 5.916], [3.736, 7.984, 8.951], [8.693, 8.705, 20.292], [0.024, 10.316, 9.613], [4.227, 7.091, 6.545], [0.634, 2.072, 6.724], [2.06, 8.692, 7.026], [9.472, 8.559, 13.114], [2.82, 4.405, 12.334], [4.072, 6.011, 10.781], [7.098, 9.103, 14.644], [0.895, 2.675, 11.583], [8.626, 5.586, 13.898], [10.15, 5.696, 7.156], [8.926, 8.616, 11.588], [1.544, 3.213, 7.462], [5.978, 0.838, 9.303], [6.539, 0.26, 5.539], [0.088, 8.867, 8.858], [5.784, 6.479, 8.521], [7.687, 3.846, 7.67], [4.573, 2.698, 7.782], [5.942, 9.294, 11.476], [4.788, 7.016, 9.731], [0.469, 8.68, 7.276], [9.09, 5.178, 6.031], [5.679, 7.954, 10.681], [5.279, 3.87, 8.696], [1.905, 10.179, 14.318], [10.352, 9.984, 6.5], [3.355, 2.126, 11.002], [8.762, 9.031, 14.585], [9.738, 0.863, 8.631], [9.419, 4.486, 13.05], [5.798, 6.813, 6.914], [8.861, 5.684, 10.182], [4.536, 1.378, 8.738], [9.944, 0.983, 7.03], [3.575, 8.362, 7.362], [7.511, 9.32, 11.736], [6.461, 5.6, 6.085], [4.969, 5.326, 13.249], [6.073, 9.755, 6.755], [6.76, 1.096, 13.702], [9.519, 5.755, 8.65], [6.605, 8.215, 6.603], [3.15, 3.108, 7.121], [6.627, 10.364, 8.171], [1.504, 2.949, 9.05], [10.481, 7.232, 6.759], [4.717, 1.286, 22.052], [0.518, 4.65, 13.476], [1.215, 8.008, 23.442], [1.212, 9.262, 21.858], [9.946, 5.12, 16.768], [6.464, 5.423, 22.341], [7.573, 4.685, 17.816], [1.217, 6.536, 22.054], [6.463, 4.048, 23.811], [8.211, 9.264, 21.859], [9.964, 5.425, 22.341], [4.717, 2.756, 23.443], [6.396, 6.511, 16.288], [1.467, 3.932, 19.731], [10.264, 6.386, 18.383], [1.676, 5.115, 18.052], [8.214, 6.539, 22.051], [2.982, 7.956, 19.769], [6.277, 5.313, 20.196], [1.218, 4.01, 21.862], [1.192, 7.683, 18.038], [6.275, 0.07, 20.229], [3.217, 1.254, 14.838], [3.115, 6.618, 18.242], [1.284, 9.095, 19.643], [2.966, 1.608, 23.869], [2.964, 4.049, 23.82], [1.242, 10.296, 18.143], [9.061, 3.464, 18.297], [9.96, 1.61, 23.869], [2.966, 6.86, 23.869], [9.319, 7.83, 15.492], [7.303, 8.146, 19.712], [6.696, 6.406, 18.537], [2.801, 2.177, 16.445], [6.464, 9.3, 23.817], [8.215, 1.291, 22.043], [4.715, 6.538, 22.05], [2.991, 10.359, 20.247], [9.962, 0.174, 22.342], [4.671, 4.039, 19.713], [6.463, 6.857, 23.868], [9.964, 6.859, 23.867], [4.721, 9.263, 21.856], [4.712, 4.011, 21.86], [2.964, 0.174, 22.341], [3.304, 7.248, 16.292], [9.994, 4.861, 19.749], [1.214, 1.286, 22.058], [4.705, 9.193, 19.772], [4.716, 8.008, 23.441], [7.252, 0.874, 16.615], [2.965, 9.301, 23.81], [8.215, 2.758, 23.438], [7.98, 2.067, 15.097], [5.285, 2.587, 18.49], [8.215, 4.016, 21.856], [6.469, 1.607, 23.866], [8.214, 8.008, 23.442], [9.963, 4.051, 23.813], [6.467, 0.171, 22.341], [3.048, 2.792, 19.899], [8.222, 1.875, 18.982], [8.267, 5.88, 15.884], [6.437, 1.069, 18.433], [4.835, 10.25, 18.061], [1.215, 2.759, 23.446], [3.041, 5.335, 20.206], [2.966, 5.421, 22.346], [9.96, 9.301, 23.814], [0.517, 2.66, 18.524], [9.63, 10.05, 19.998], [5.04, 4.543, 15.576], [0.998, 3.516, 16.231], [1.695, 8.002, 14.82], [1.675, 2.445, 13.98], [5.061, 7.635, 18.475], [9.951, 7.649, 20.111], [0.194, 0.778, 13.146], [4.783, 10.391, 15.155], [7.167, 3.862, 15.355], [4.454, 2.634, 14.211], [9.451, 2.499, 16.47], [9.751, 0.528, 17.679], [5.254, 8.526, 16.4], [8.508, 7.052, 17.773], [4.602, 5.159, 18.002], [4.953, 3.067, 12.157], [2.967, 1.194, 18.401]]}, "structure_after_r2SCAN": {"cell_angstrom": [10.5, 10.5, 29.0], "elements": "O O O O O O O O O O Si O O Si O Si O Si Si Si O O Si O Si Si O O O O O O O O O Si Si Si Si O O O O Si Si Si Si O O O O O O Si O Si Si Si O Si Si O O O Si O O O O O O O O O Hf O O Hf O O O O Hf Hf O Hf Hf O O O O O O O Hf Hf Hf O O O Hf O O O O Hf O O O O O Hf Hf O O O O Hf O O O Hf Hf O O Hf Hf O O O Hf O Hf O O Hf Hf O Hf O Hf O O O La Ca La O O O Ca O O O O Ca Ca O O Ca Ca", "tags": "11111101011001100110110011000111111010000000110010101101010001010100000021221212222211112112111112211221111222121222221121212211222221111121221111111111111111111", "positions_angstrom": [[2.72, 6.936, 12.992], [5.313, 9.338, 12.858], [9.921, 9.861, 11.02], [1.457, 0.499, 9.98], [9.577, 4.746, 11.335], [9.13, 2.789, 13.308], [4.453, 9.65, 6.892], [9.422, -0.126, 14.85], [8.537, 1.467, 6.444], [8.901, 7.198, 10.716], [3.636, 5.796, 12.36], [7.376, 3.233, 5.131], [0.946, 4.693, 7.133], [1.576, 3.462, 12.76], [5.622, 0.099, 10.651], [6.876, 3.673, 9.054], [5.668, 2.308, 6.656], [6.118, 10.114, 14.07], [1.943, 2.039, 10.338], [7.638, 4.477, 6.172], [7.441, 4.825, 10.044], [6.933, 2.148, 9.65], [7.037, 1.801, 5.916], [3.736, 7.984, 8.951], [8.734, 8.502, 20.125], [0.054, 10.315, 9.598], [4.227, 7.091, 6.545], [0.634, 2.072, 6.724], [2.06, 8.692, 7.026], [9.532, 8.488, 13.063], [2.804, 4.347, 12.238], [4.058, 5.985, 10.734], [7.188, 8.938, 14.602], [0.916, 2.551, 11.549], [8.633, 5.454, 13.753], [10.15, 5.696, 7.156], [8.998, 8.585, 11.546], [1.544, 3.213, 7.462], [5.978, 0.838, 9.303], [6.539, 0.26, 5.539], [0.088, 8.867, 8.858], [5.784, 6.479, 8.521], [7.687, 3.846, 7.67], [4.573, 2.698, 7.782], [6.012, 9.253, 11.432], [4.786, 7.009, 9.721], [0.469, 8.68, 7.276], [9.09, 5.178, 6.031], [5.715, 7.919, 10.644], [5.279, 3.87, 8.696], [1.983, 10.1, 14.255], [10.352, 9.984, 6.5], [3.383, 2.088, 10.943], [8.848, 8.878, 14.557], [9.738, 0.863, 8.631], [9.467, 4.355, 12.956], [5.798, 6.813, 6.914], [8.894, 5.641, 10.178], [4.536, 1.378, 8.738], [9.944, 0.983, 7.03], [3.575, 8.362, 7.362], [7.591, 9.301, 11.614], [6.461, 5.6, 6.085], [4.914, 5.281, 13.193], [6.073, 9.755, 6.755], [6.902, 0.914, 13.593], [9.519, 5.755, 8.65], [6.605, 8.215, 6.603], [3.15, 3.108, 7.121], [6.627, 10.364, 8.171], [1.504, 2.949, 9.05], [10.481, 7.232, 6.759], [4.763, 1.059, 21.884], [0.545, 4.525, 13.438], [1.261, 7.78, 23.273], [1.258, 9.034, 21.69], [9.972, 4.917, 16.625], [6.509, 5.196, 22.173], [7.602, 4.466, 17.674], [1.263, 6.309, 21.886], [6.509, 3.821, 23.643], [8.257, 9.036, 21.69], [10.01, 5.197, 22.173], [4.762, 2.529, 23.275], [6.42, 6.317, 16.17], [1.511, 3.718, 19.58], [10.307, 6.181, 18.237], [1.697, 4.919, 17.902], [8.26, 6.312, 21.883], [3.009, 7.753, 19.618], [6.315, 5.1, 20.035], [1.264, 3.783, 21.693], [1.229, 7.486, 17.867], [6.331, -0.155, 20.063], [3.335, 1.142, 14.725], [3.144, 6.408, 18.116], [1.332, 8.907, 19.466], [3.012, 1.381, 23.701], [3.01, 3.822, 23.652], [1.32, 10.1, 17.953], [9.1, 3.269, 18.169], [10.006, 1.382, 23.7], [3.012, 6.632, 23.701], [9.431, 7.65, 15.404], [7.343, 7.942, 19.541], [6.736, 6.208, 18.394], [3.011, 2.144, 16.317], [6.51, 9.072, 23.648], [8.261, 1.064, 21.875], [4.76, 6.311, 21.882], [3.037, 10.153, 20.07], [10.008, -0.054, 22.174], [4.715, 3.827, 19.565], [6.509, 6.63, 23.7], [10.01, 6.632, 23.699], [4.766, 9.035, 21.688], [4.758, 3.784, 21.692], [3.01, -0.054, 22.173], [3.34, 6.988, 16.147], [10.047, 4.657, 19.616], [1.259, 1.059, 21.89], [4.747, 8.987, 19.61], [4.762, 7.78, 23.273], [7.267, 0.736, 16.433], [3.011, 9.073, 23.642], [8.26, 2.53, 23.269], [8.034, 1.956, 14.981], [5.372, 2.366, 18.392], [8.26, 3.788, 21.687], [6.515, 1.379, 23.698], [8.26, 7.781, 23.274], [10.009, 3.824, 23.644], [6.513, -0.056, 22.172], [3.088, 2.582, 19.736], [8.284, 1.652, 18.807], [8.281, 5.653, 15.762], [6.496, 0.844, 18.271], [4.888, 10.033, 17.897], [1.26, 2.532, 23.277], [3.078, 5.125, 20.037], [3.011, 5.194, 22.178], [10.005, 9.074, 23.646], [0.565, 2.453, 18.363], [9.681, 9.84, 19.823], [5.018, 4.363, 15.496], [1.066, 3.353, 16.14], [1.683, 7.907, 14.8], [1.768, 2.351, 13.922], [5.084, 7.415, 18.328], [9.984, 7.44, 19.947], [0.256, 0.662, 13.141], [4.879, 10.28, 15.098], [7.202, 3.732, 15.214], [4.569, 2.484, 14.026], [9.502, 2.336, 16.33], [9.829, 0.356, 17.492], [5.248, 8.292, 16.238], [8.545, 6.823, 17.625], [4.612, 4.93, 17.853], [4.969, 3.118, 12.021], [3.051, 1.005, 18.231]]}, "run_times": ["melt and quench of 2 cells with the learned potential PET-MAD, 64 runs (161 atoms): 1,942 to 5,912 s each on 4 vCPUs (AMD EPYC, Intel Xeon).", "r²SCAN relaxation, 128 runs (161 atoms): 113 to 760 s each on 16 vCPUs (AMD EPYC, Intel Xeon).", "HSE06 single point, 4 runs (161 atoms): 579 to 783 s each on 16 vCPUs (AMD EPYC, Intel Xeon)."]}